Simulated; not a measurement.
{"formula": "Sc2Se3", "space_group": "C2/m", "property": "point defect", "of": {"defect": "Al on Sc's site", "site": ["Sc", "2a", 0, 0, 0]}, "method": {"name": "r²SCAN supercell at one k-point, searched from several starting structures in PBEsol, corrected for its size, and set against HSE06's band edges", "program": "VASP 6.6.1, with our DFT code for the band edges and the permittivity, and pydefect 0.10.1 for the correction"}, "notes": ["An electron that might trap itself beside it wasn't sought. Only the nearest neighbours are listed, so longer bonds may be left out."], "caution": "Some of these results are doubtful; see the notes after them.", "structure": {"cell": {"a": 6.67, "b": 11.542, "c": 6.666, "beta": 109.55}, "sites": [["Sc", "2a", 0, 0, 0], ["Sc", "2d", 0, 0.5, 0.5], ["Sc", "4g", 0, 0.3339, 0], ["Se", "4i", 0.2565, 0, 0.7514], ["Se", "8j", 0.2487, 0.3362, 0.7553]], "relaxed_in": "r²SCAN", "starting_structure": "a calculated one from the Alexandria database"}, "values": {"host_band_gap_eV": 1.4, "stable_charges": [0], "transition_levels": [], "formation_energy_with_fermi_level_at_valence_band_top_eV": {"0": 0.52}, "formation_energy_with_fermi_level_in_mid_gap_eV": 0.52, "growth_for_these_energies": {"favours_the_defect": "most", "chemical_potentials_from_elements_at_0_K_eV": {"Al": -2.61, "Sc": -4.92}, "in_equilibrium_with": ["solid ScAlSe₃ (structure by analogy)"]}}, "ground_state": {"method": "r²SCAN", "program": "our DFT code", "energy_above_hull_meV_per_atom": 0, "magnetic_order": "none"}, "notes_on_the_results": {"notes": ["Charges from +2 to −2 were calculated, in a supercell of 50 atoms whose images lie 10.9 Å apart. There, at one mean-value k-point, away from Γ, VASP relaxed 17 defect structures with PBEsol, and then, with r²SCAN, the best at each charge that the defect held. A relaxation stops, often at its first step in the second functional, once it is predicted to gain under 4 meV more in the first or 8 meV in the second, and that gain is counted. One that runs out of steps may have up to 50 meV left. The size correction (after Kumagai and Oba) uses a static permittivity of 22 to 24 by axis. Of three sites it is on the one that is lowest at a charge of 0, by 0.02 and 0.40 eV in PBEsol. Its other charges were started only there, and on another site its levels may differ.", "Aligned by the mean electrostatic potential, HSE06's valence-band top lies 0.20 eV below r²SCAN's, and its conduction-band bottom 0.27 eV above r²SCAN's, whose gap is 0.94 eV with the supercell's settings. Unless it is said below, a deep level stays put while those edges move, so its depth changes by that edge's shift.", "The defect is neutral at every Fermi level, with no level in the gap.", "At a charge of 0, it has 6 Se at 2.53 to 2.77 Å, where Sc had 6 Se at 2.69 to 2.75 Å.", "Another form of this crystal is 2 meV per atom lower, so this one may be unstable to a distortion that this supercell can't hold.", "The remaining notes are on the crystal's structure and ground state.", "At its size, the gap in r²SCAN is typically 20 to 40% too narrow, by our tests, and can be under half the real one."], "on_the_method": {"known_error": "This sort of defect wasn't checked systematically, but donors' levels deeper than 0.1 eV were 0.4 eV from measured ones on average, and anion vacancies' 0.6 eV; formation energies were 0.5 eV off for Schottky and Frenkel pairs, nearly all in halides, and a like calculation of neutral oxygen vacancies was 0.8 eV off."}}, "run_times": {"this_property": ["Our DFT code, r²SCAN single point (10 atoms, 36 k-points): 6 s on 4 vCPUs (AMD EPYC).", "Our DFT code, HSE06 single point (10 atoms, 4×4×4 k-mesh): 45 s on 16 vCPUs (AMD EPYC).", "Our DFT code, r²SCAN single point with band energies (10 atoms, 84 k-points, bands at 4 k-points): 13 s on 4 vCPUs (AMD EPYC).", "Our DFT code, r²SCAN DFPT Γ-point phonons, permittivity and Born charges with their ground state (10 atoms, 4×4×4 k-mesh, 6×6×6 k-mesh for the density and further k-points of its own for the field's response): 92 s on 16 vCPUs (AMD EPYC).", "pydefect, finite-size charge corrections, 12 runs: 3 s each on 4 vCPUs (AMD EPYC), summing to 36 s.", "Its runs, timed or not, include those on the perfect crystal, and any on an element, but not those behind its hull of competing phases."]}}